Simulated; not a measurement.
{"formula": "LaPS4", "space_group": "P2_1/m", "property": "band gap under pressure", "method": {"name": "r²SCAN+rVV10, from cells of slightly less and more volume with the shape and atoms relaxed, at 0 K", "program": "dft", "known_error": "In our tests of r²SCAN on nine mostly stiff crystals without moments, the gap's dE/d ln V was on average 1.0 eV from the measured one and its dE/dP 7 meV per GPa, though a soft crystal's error per GPa can be many times that."}, "notes": ["Its molecules, chains or layers are only weakly bound to one another, so the modulus, and any slope per GPa, is rough.", "The remaining notes are on the crystal's structure and ground state.", "The gap in r²SCAN+rVV10 is typically 20 to 30% too narrow, by our tests."], "caution": "The crystal's structure or ground state is in some doubt; see the notes after the results.", "values": {"gap_slope_with_pressure_meV_per_GPa": -199, "gap_slope_with_log_volume_eV": 3.66, "least_direct_gap_slope_with_log_volume_eV": 3.03, "hydrostatic_bulk_modulus_GPa": 18.4}, "structure": {"cell": {"a": 6.738, "b": 6.466, "c": 6.928, "beta": 94.48}, "sites": [["La", "2e", 0.2197, 0.25, 0.4258], ["P", "2e", 0.7098, 0.25, 0.2837], ["S", "2e", 0.4617, 0.25, 0.1063], ["S", "2e", 0.6485, 0.25, 0.5735], ["S", "4f", 0.1118, -0.0003, 0.7601]], "relaxed_in": "r²SCAN+rVV10", "starting_structure": "a calculated one from the Open Quantum Materials Database"}, "ground_state": {"method": "r²SCAN+rVV10", "program": "dft", "energy_above_hull_meV_per_atom": 48, "band_gap_eV": 2.43, "magnetic_order": "none"}, "notes_on_the_results": {"notes": ["With 2% less and more volume (steps of 0.02 in ln V), and the shape and atoms relaxed, the pressure changes by +0.41 and −0.33 GPa, which is a bulk modulus of 18.4 GPa. Each 1% of volume changes a by −0.04%, b by 0.15% and c by 0.89%, and the angles too.", "The r²SCAN+rVV10 gap changes by −79 meV when squeezed and by +68 meV when stretched, so dE/d ln V is 3.66 eV and dE/dP is −199.1 meV per GPa.", "The least direct gap changes by −65 meV when squeezed and by +57 meV when stretched, so its dE/d ln V is 3.03 eV and its dE/dP is −164.8 meV per GPa.", "The remaining notes are on the crystal's structure and ground state.", "The crystal lies 48 meV per atom above another structure of this formula, one from the Materials Project in space group I4_1/acd."]}, "run_times": {"this_property": ["r²SCAN+rVV10 relaxation in a fixed cell, 7 runs (12 atoms, 128 k-points): from 8 s (1 step) to 18 s (5 steps) on 16 vCPUs (AMD EPYC), summing to 92 s.", "r²SCAN+rVV10 single point with band energies, 3 runs (12 atoms, 36 k-points): from 6 s (bands at 61 k-points) to 9 s (bands at 59 k-points) on 16 vCPUs (AMD EPYC), summing to 22 s.", "Together these used 30 vCPU-minutes."]}}